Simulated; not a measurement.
{"formula": "RhIr", "space_group": "C2/m", "property": "orbital make-up of the electronic states", "method": {"name": "r²SCAN, with Löwdin's projections of the states", "program": "our DFT code", "known_error": "In our tests on 61 crystals, our DFT code and VASP agreed within 0.05 eV on a centre and 1 point on a share nine times in ten, but another choice of orbitals often changes a share by 10 to 60% of itself, and typically moves a centre by 0.1 eV, or by 0.3 for an early metal's d and 0.7 for a metal's p."}, "notes": ["Our DFT code projects the states on free atoms' orbitals, made orthogonal by Löwdin's method, and our own script averages over energy, so counts and shares are approximate.", "A shell's centre is the mean energy of the middle 80% of its filled states, over all its element's atoms, and its marks are the means around their 10% and 90% points. Its count includes its share of the bonds, so a formally empty shell has one too.", "Energies are from the Fermi level, and states are counted down to −12 eV. A shell may have gaps between its marks, so its centre is a mean and needn't be a level. Weight in a distant band can pull a mark far out, and the centre too.", "Densities of states are of both spins, and are converged to about 5%, except beside narrow peaks and in dips. Those at the Fermi level are averaged over about 0.1 eV, so beside a steep edge they take in its tail.", "The rest of the states lies in shells that aren't named, such as most elements' outer s, or in no orbital, as between the atoms. Most metals' empty p shells aren't projected on, so their neighbours' counts and shares take in part of that weight.", "These states are calculated without spin–orbit coupling, which would split Ir 5d."], "caution": "The crystal's structure or ground state is in some doubt; see the notes after the results.", "structure": {"cell": {"a": 9.953, "b": 2.715, "c": 4.7, "beta": 118.11}, "sites": [["Rh", "4i", 0.1233, 0, 0.4561], ["Ir", "4i", 0.3733, 0, 0.0392]], "relaxed_in": "r²SCAN", "starting_structure": "a calculated one from the Alexandria database"}, "values": {"filled_shells": {"Rh 4d": {"electrons_per_atom": 8.1, "centre_eV": -3.39, "lower_mark_eV": -6.2, "upper_mark_eV": -0.7}, "Ir 5d": {"electrons_per_atom": 7.8, "centre_eV": -3.93, "lower_mark_eV": -6.6, "upper_mark_eV": -0.9}}, "states_at_the_fermi_level_per_eV_per_atom": 1.27, "mean_states_per_eV_per_atom_in_ranges_from_the_fermi_level": {"−1.5 to 0 eV": 0.96, "−0.3 to 0 eV": 1.24, "0 to 0.3 eV": 1.54, "0 to 1.5 eV": 1.11}, "shares_at_the_fermi_level_percent": {"Rh 4d": 54, "Ir 5d": 42, "the rest": 4}, "states_at_the_fermi_level_per_eV_per_atom_of_its_element": {"Rh 4d": 1.36, "Ir 5d": 1.07}}, "ground_state": {"method": "r²SCAN", "program": "our DFT code", "energy_above_hull_meV_per_atom": 62, "magnetic_order": "none"}, "notes_on_the_results": {"notes": ["Within 1.5 eV of the Fermi level the density of states, per eV and atom and averaged over about 0.1 eV, is highest (1.73) at +0.30 eV. It stays above half of that from −0.68 to +0.97 eV. Within 1.5 eV of the Fermi level it is lowest (0.26) at the upper end of that range.", "The remaining notes are on the crystal's structure and ground state.", "Another structure of this formula, one from the Materials Project in space group R-3m, lies 60 meV per atom below the crystal."]}, "run_times": {"this_property": ["Our DFT code, r²SCAN single point with density of states (4 atoms, 1,764 k-points, 10,000-point k-mesh for the density of states): 25 s on 16 vCPUs (AMD EPYC)."]}}